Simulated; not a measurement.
{"formula": "K3LaU2S6", "space_group": "C2/m", "property": "band gap", "method": {"name": "HSE06, without phonons or spin–orbit coupling", "program": "dft", "known_error": "We have no test on such magnets, and in our tests on four magnetic dioxides of actinides HSE06 missed the measured gap by 0.3 eV on average."}, "notes": ["HSE06 with spin–orbit coupling isn't set up here for magnets.", "Spin–orbit coupling, which is left out, splits a partly filled f shell, and may change this gap markedly.", "Coordinates of k are in the reciprocal axes of the conventional cell.", "The remaining notes are on the crystal's structure and ground state.", "A partly filled 5f shell has several states in r²SCAN, and a calculation can end in one that is up to 0.1 eV per atom above the lowest, with another gap and another ranking of the magnetic orders.", "The ground state's moments on uranium are the spins alone, without the orbital moments that spin–orbit coupling brings. The real moments on uranium, and their order, may be quite different, or they may vanish.", "r²SCAN puts the filled 5f levels of uranium too high and the empty ones too low, so the real gap may be much wider than r²SCAN's.", "r²SCAN+rVV10 can choose the wrong magnetic order, or give one to a crystal that really has none."], "caution": "The crystal's structure or ground state is in some doubt; see the notes after the results.", "structure": {"cell": {"a": 7.252, "b": 12.555, "c": 7.659, "beta": 108.38}, "sites": [["K", "2a", 0, 0, 0], ["K", "4g", 0, 0.3346, 0], ["La", "2d", 0, 0.5, 0.5], ["U", "4h", 0, 0.1668, 0.5], ["S", "4i", 0.2297, 0, 0.7103], ["S", "8j", 0.2405, 0.3297, 0.7098]], "relaxed_in": "r²SCAN+rVV10", "starting_structure": "a calculated one from the Alexandria database"}, "values": {"band_gap_eV": 0.83, "gap_type": "direct", "valence_top_at": "zone-boundary point k = (0, 1, 0)", "conduction_bottom_at": "zone-boundary point k = (0, 1, 0)", "least_direct_gap_eV": 0.83, "band_gap_with_spin_orbit_eV": null}, "ground_state": {"method": "r²SCAN+rVV10", "program": "dft", "energy_above_hull_meV_per_atom": 2, "band_gap_eV": 0.11, "band_gap_with_spin_orbit_eV": 0.0, "magnetic_order": "ferromagnetic", "kind_of_order_is_decided_in_this_method": false}, "notes_on_the_results": {"notes": ["Both edges belong to the majority spin.", "The valence bands are as high at the zone-boundary point k = (0.5, 0.5, −0.5), to within 0.01 eV.", "The remaining notes are on the crystal's structure and ground state.", "The magnetic order is undecided, since an order that lay near or below parallel spins in rougher runs has no final run on this structure."]}, "run_times": {"this_property": ["HSE06 single point with band energies, 3 runs (12 atoms, 3×3×3 k-mesh, bands at 7 k-points, spin-polarised): 7.7 to 31 min each on 16 vCPUs, summing to 56 min.", "PBEsol+U single point, 2 runs (12 atoms, 8 k-points, spin-polarised): 19 s to 4.4 min each on 4 vCPUs (Intel Xeon).", "PBEsol+U search for the lowest filling of the orbitals (12 atoms, 8 k-points, spin-polarised, light settings): 2.7 min on 4 vCPUs (Intel Xeon).", "Together these used 15 vCPU-hours."]}}